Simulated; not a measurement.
{"formula": "CaAlIrO6", "space_group": "P-31c", "property": "Bader charges", "method": {"name": "r²SCAN, with Bader's analysis of the density", "program": "our DFT code", "known_error": "In our tests on over 100 crystals, our DFT code's and VASP's mean charges of an element differed by 0.01 e in the median, and by about 0.3 e at most, in perchlorates, where our DFT code's match a calculation with all the electrons."}, "notes": ["A Bader charge is not an oxidation state: in a salt it's usually smaller, and in an alloy it also counts how the atoms share the space.", "Our own script averages the atoms' charges, and gives any maximum of the density on a bond between two like atoms of a non-metal or metalloid to those atoms.", "Electrons between the atoms, as in an electride, count as an atom's unless the density has a maximum there.", "The values leave out spin–orbit coupling.", "The remaining notes are on the crystal's structure and ground state.", "Without a U, r²SCAN can turn an insulating oxide or halide with moments into a metal.", "The magnetic orders were compared without spin–orbit coupling, which is strong on Ir, and can change which is lowest.", "r²SCAN can give a metal moments that are too large, or that the real one lacks, and can choose the wrong order."], "caution": "The crystal's structure or ground state is in some doubt; see the notes after the results.", "structure": {"cell": {"a": 4.999, "c": 10.068}, "sites": [["Ca", "2b", 0, 0, 0], ["Al", "2c", "1/3", "2/3", 0.25], ["Ir", "2d", "2/3", "1/3", 0.25], ["O", "12i", 0.001, 0.3687, 0.1475]], "relaxed_in": "r²SCAN", "starting_structure": "a calculated one from the Alexandria database"}, "values": {"mean_charges_e": {"Ca": 1.67, "Al": 2.58, "Ir": 2.42, "O": -1.11}, "mean_basin_volumes_Å3": {"Ca": 12.2, "Al": 3.1, "Ir": 10.2, "O": 13.9}}, "ground_state": {"method": "r²SCAN", "program": "our DFT code", "energy_above_hull_meV_per_atom": 70, "magnetic_order": "antiferromagnetic", "kind_of_order_is_decided_in_this_method": false}, "notes_on_the_results": {"notes": ["The remaining notes are on the crystal's structure and ground state.", "The magnetic order is undecided, since the states that were compared may fill their orbitals differently.", "In its magnetic order, a distortion strains the crystal by up to 0.5% and shifts atoms by up to 0.02 Å, which is averaged out in the structure that is given.", "Spin–orbit coupling takes the ground state's density of states at the Fermi level from 0.22 to 0.30 per eV per atom."]}, "run_times": {"this_property": ["Our DFT code, r²SCAN single point with Bader charges (36 atoms, 224 k-points, spin-polarised): 94 s on 16 vCPUs (AMD EPYC)."]}}